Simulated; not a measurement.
{"formula": "Cu3(AsO4)2", "space_group": "P-1", "property": "lattice thermal conductivity", "of": {"temperature_K": 300}, "method": {"name": "the phonons' Boltzmann equation with three-phonon, four-phonon and isotope scattering but none by spins, and wave-like tunnelling between branches, on forces from r²SCAN", "program": "The DFT code, phono3py 4.13 and FourPhonon 1.3, with our own scripts for the force constants", "known_error": "In our test of r²SCAN near 300 K on 44 crystals that are bonded in three dimensions, it lay typically 13% above single crystals' measured values and 50% above polycrystals', and one in ten was off by a factor of 2. None of those was a metal or a magnet, or held hydrogen."}, "notes": ["The crystal is taken as perfectly ordered, and any mixing of its elements on one kind of site, as in a solid solution, would usually lower the conductivity, and greatly if their masses differ widely.", "The conductivity is a mean over directions, for the perfect lattice as it is at 0 K, whether or not that survives to this temperature.", "The force constants were fitted to the forces in 70 randomly displaced supercells, with Born charges found by perturbation theory with PBEsol+U, on the crystal as relaxed in that, with a U of 7 eV on Cu.", "The forces are those of the antiferromagnetic state that was calculated, at 0 K. Heat that the spins carry is left out, and so is their scattering of phonons. That scattering would lower the lattice's part, above all where the spins are disordered. In our test at 300 K, MnF₂, MnO and MnTe, and NiO and Fe₂O₃ with a U, came out at 0.7 to 1.4 times their measured conductivities, but Cr₂O₃ at 3.4 times.", "The strongest bonds set the cubic forces' share, which says little of a loosely held atom.", "The carriers' medians are weighted by the heat that each mode carries, and that of the free path needn't be the product of the other two. These medians follow whichever modes still carry the heat, so more scattering can raise them.", "The carriers' speed along a direction is only its part that way, and the figures that name no direction are of the mean.", "Branches are counted from the lowest at each wavevector.", "The phonons' mesh has 567 wavevectors, and a listed mode's share of the heat is that of all its equivalent wavevectors together. The modes nearest Γ also stand for the longer waves that the mesh misses, so their shares, and those of the lowest frequencies, depend on the mesh.", "Tunnelling between branches is in the conductivity, and is left out of the shares of the heat and of the medians.", "The grains' walls are taken to scatter every phonon. The values by axis within one grain have the bulk crystal's tunnelling.", "An element's sites are numbered in the order in which the structure lists them.", "The heat capacity and the diffusivity too are the vibrations' alone.", "Wavevectors q are in the reciprocal axes of the conventional cell.", "The remaining notes are on the crystal's structure and ground state.", "r²SCAN can choose the wrong magnetic order, or give one to a crystal that really has none."], "caution": "The crystal's structure or ground state is in some doubt; see the notes after the results.", "structure": {"cell": {"a": 5.038, "b": 5.499, "c": 6.344, "alpha": 71.34, "beta": 86.68, "gamma": 68.29}, "sites": [["Cu", "1a", 0, 0, 0], ["Cu", "2i", 0.2623, 0.1997, 0.3288], ["As", "2i", 0.3616, 0.346, 0.7825], ["O", "2i", 0.1426, 0.6635, 0.6392], ["O", "2i", 0.2157, 0.2127, 0.0236], ["O", "2i", 0.315, 0.6551, 0.1607], ["O", "2i", 0.3789, 0.1232, 0.6379]], "relaxed_in": "r²SCAN", "starting_structure": "a calculated one from the Materials Project"}, "values": {"conductivity_W_per_m_K": 6.9, "conductivity_by_axis_W_per_m_K": {"a": 8.0, "b": 4.2, "c": 7.5}, "principal_conductivities_W_per_m_K": [2.9, 7.3, 11], "isotopically_pure_conductivity_W_per_m_K": 6.9, "conductivity_in_100_nm_grains_W_per_m_K": 4.7, "conductivity_by_axis_within_one_100_nm_grain_W_per_m_K": {"a": 5.5, "b": 2.9, "c": 5.0}, "frequency_below_which_heat_is_carried_in_100_nm_grains_cm-1": {"50%": 82, "90%": 211}, "percent_of_heat_by_the_lowest_three_branches_in_100_nm_grains": 54, "lattice_thermal_diffusivity_mm2_per_s": 2.7, "isochoric_heat_capacity_MJ_per_m3_K": 2.58, "heat_carriers": {"median_free_path_nm": 31, "median_speed_km_per_s": 2.8, "median_lifetime_ps": 11, "percent_of_heat_capacity_that_carries_half_the_heat": 1.0}, "heat_carriers_along_the_best_direction": {"median_speed_km_per_s": 2.5, "median_lifetime_ps": 10, "percent_of_heat_capacity_that_carries_half_the_heat": 0.77}, "heat_carriers_along_the_worst_direction": {"median_speed_km_per_s": 1.2, "median_lifetime_ps": 9.4, "percent_of_heat_capacity_that_carries_half_the_heat": 0.87}, "frequency_below_which_heat_is_carried_cm-1": {"50%": 61, "90%": 173}, "percent_of_heat_by_frequency_cm-1": {"0 to 50": 36, "50 to 75": 26, "75 to 100": 8, "100 to 125": 9, "125 to 150": 7, "150 to 175": 4, "175 to 200": 2, "200 to 225": 2, "225 to 250": 1, "over 250": 5}, "percent_of_heat_by_branch": {"1": 15, "2": 29, "3": 23, "4": 4, "5": 4, "6": 4, "7 to 39": 19}, "modes_that_carry_the_most_heat": [{"branch": 2, "at": "q = (0, 0, 1/7)", "equivalent_wavevectors": 2, "frequency_cm-1": 26, "speed_km_per_s": 4.1, "lifetime_ps": 76, "percent_of_heat": 3.5}, {"branch": 3, "at": "q = (0, 1/9, 0)", "equivalent_wavevectors": 2, "frequency_cm-1": 38, "speed_km_per_s": 6.4, "lifetime_ps": 34, "percent_of_heat": 3.4}, {"branch": 3, "at": "q = (0, 0, 1/7)", "equivalent_wavevectors": 2, "frequency_cm-1": 45, "speed_km_per_s": 5.6, "lifetime_ps": 32, "percent_of_heat": 2.7}, {"branch": 3, "at": "q = (0, 1/9, 1/7)", "equivalent_wavevectors": 2, "frequency_cm-1": 51, "speed_km_per_s": 5.3, "lifetime_ps": 30, "percent_of_heat": 2.2}, {"branch": 3, "at": "q = (1/9, 0, 0)", "equivalent_wavevectors": 2, "frequency_cm-1": 53, "speed_km_per_s": 6.8, "lifetime_ps": 17, "percent_of_heat": 2.0}, {"branch": 2, "at": "q = (0, 1/9, 1/7)", "equivalent_wavevectors": 2, "frequency_cm-1": 30, "speed_km_per_s": 3.4, "lifetime_ps": 51, "percent_of_heat": 1.6}, {"branch": 3, "at": "q = (1/9, 0, −1/7)", "equivalent_wavevectors": 2, "frequency_cm-1": 51, "speed_km_per_s": 5.0, "lifetime_ps": 28, "percent_of_heat": 1.6}, {"branch": 2, "at": "q = (1/9, 0, −1/7)", "equivalent_wavevectors": 2, "frequency_cm-1": 36, "speed_km_per_s": 4.3, "lifetime_ps": 33, "percent_of_heat": 1.4}], "heat_capacity_weighted_anharmonic_linewidth_percent_of_frequency": 1.9, "cubic_forces_at_classical_thermal_displacements_percent_of_harmonic": 17, "four_phonon_percent_of_heat_carrying_phonons_scattering": 13, "tunnelling_percent_of_conductivity": 4}, "ground_state": {"method": "r²SCAN", "program": "dft", "energy_above_hull_meV_per_atom": 0, "magnetic_order": "antiferromagnetic"}, "notes_on_the_results": {"notes": ["The direction of the lowest principal value lies 34° from b.", "The conductivity would be 18% higher without four-phonon scattering, and 1% lower in the relaxation-time approximation.", "Our own correction for the longest sound waves, which phono3py's mesh samples poorly, gives 14% of the conductivity.", "Tunnelling isn't calculated again for the mean values without four-phonon scattering, with one isotope of each element and in grains, but is held at 0.30 W/(m K).", "By the fitted force constants, the lowest optical mode at Γ is 90 cm⁻¹, with 84% of its kinetic energy on Cu (84% on Cu2) and 12% on O; and the lowest mode of the waves that double the cell, at q = (0, 0, 1/2), is 48 cm⁻¹, with 36% of its kinetic energy on As, 34% on Cu (22% on Cu1 and 12% on Cu2) and 30% on O.", "A separate calculation of its harmonic spectrum, by frozen waves, found no imaginary mode at its own wavevectors.", "The remaining notes are on the crystal's structure and ground state.", "Without a U, the gap in r²SCAN of a compound with moments on an open d shell can be several times too narrow."]}, "run_times": {"this_property": ["Drawing of randomly displaced supercells: 3 s on 4 vCPUs (Intel Xeon).", "r²SCAN single point, 74 runs (spin-polarised): from 24 s (78 atoms, 6 k-points) to 2.5 min (130 atoms, 12 k-points) on 16 vCPUs, summing to 86 min.", "PBEsol+U single point, 3 runs (26 atoms, spin-polarised): from 7 s (36 k-points) to 29 s (140 k-points) on 16 vCPUs (AMD EPYC), summing to 47 s.", "PBEsol+U search for the lowest filling of the orbitals (26 atoms, 12 k-points, spin-polarised, light settings): 18 s on 4 vCPUs (AMD EPYC).", "PBEsol+U relaxation (26 atoms, 36 k-points, spin-polarised, 7 steps): 22 s on 16 vCPUs (AMD EPYC).", "PBEsol+U single point with band energies, 2 runs (26 atoms, 140 k-points, spin-polarised): 32 s (bands at 115 k-points) and 35 s (bands at 61 k-points) on 16 vCPUs (AMD EPYC).", "PBEsol+U DFPT permittivity and Born charges with their ground state (26 atoms, 60 k-points, 96-point k-mesh for the field's response in a reduced basis, spin-polarised): 9.6 min on 16 vCPUs (AMD EPYC).", "phono3py and FourPhonon, phonon Boltzmann transport with three-phonon scattering and randomly sampled four-phonon processes, after a fit of force constants to given forces (13 atoms, 567 three-phonon q-points): 10 min on 16 vCPUs (Intel Xeon).", "Together these used 29 vCPU-hours."]}}